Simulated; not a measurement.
{"formula": "PdPt4Cu4", "space_group": "I4/mmm", "property": "electric field gradients and quadrupole couplings", "method": {"name": "r²SCAN", "program": "our DFT code", "known_error": "These runs use's own PAW data, which differ from the ground state's."}, "notes": ["The gradients are for atoms at rest. Vzz is the tensor's principal value of largest size. A coupling is the size of eQVzz/h, for the isotope's tabulated quadrupole moment Q (Stone, IAEA, INDC(NDS)-0833, 2021).", "Spin–orbit coupling is left out, which can move the gradients at and beside Pt. In our tests it moved some heavy elements' by next to nothing, and Bi's in Bi₂Se₃ by over half.", "We haven't compared a gradient at Pt with measurement, so the known error doesn't cover it."], "caution": "Some of these results are doubtful; see the notes after them.", "values": {"sites": {"Pd": {"Vzz_1e21_V_per_m2": -2.25, "asymmetry": 0.0, "isotope": "105Pd", "quadrupole_coupling_size_MHz": 35.9, "highest_NQR_line_MHz": 10.8}, "Pt": {"Vzz_1e21_V_per_m2": 4.89, "asymmetry": 0.15, "Vzz_axis": "along c"}, "Cu": {"Vzz_1e21_V_per_m2": -0.86, "asymmetry": 0.93, "isotope": "63Cu", "quadrupole_coupling_size_MHz": 4.57, "highest_NQR_line_MHz": 2.59}}}, "structure": {"cell": {"a": 8.001, "c": 3.862}, "sites": [["Pd", "2a", 0, 0, 0], ["Pt", "8h", 0.3299, 0.3299, 0], ["Cu", "8i", 0.3402, 0, 0]], "relaxed_in": "r²SCAN", "starting_structure": "a calculated one from the Alexandria database"}, "ground_state": {"method": "r²SCAN", "program": "our DFT code", "energy_above_hull_meV_per_atom": 54, "magnetic_order": "none"}, "notes_on_the_results": {"notes": ["By Löwdin's projections in our DFT code, Pt's d orbitals hold 9.09 electrons, and dxy + dx²−y² − (dxz + dyz)/2 − dz² is +0.06, with z along the axis of Vzz. These counts move charge from anions to cations, so they compare only between sites with like neighbours, and to about 0.03 electron. A positive imbalance makes Vzz more positive, but uneven p orbitals, which aren't counted, often outweigh it.", "The gradient at Pd and Pt is what is left of large parts that cancel. In our repeats of gradients over 0.3 × 10²¹ V/m² that passed our other checks, our DFT code's and VASP's sizes differed by over a quarter at 3 of 36 sites of Pd.", "At Pd and Cu, a coarser mesh of k-points may change the gradient by up to a quarter, or by 0.04 × 10²¹ V/m² where it is small.", "Where the asymmetry is near 1, Vzz's sign and axis say little."]}, "run_times": {"this_property": ["Our DFT code, r²SCAN single point with electric field gradients (9 atoms, 3,000 k-points): 40 s on 4 vCPUs (Intel Xeon).", "Our DFT code, r²SCAN single point with electric field gradients on a coarser k-mesh as a check (9 atoms, 1,536 k-points): 69 s on 4 vCPUs (Intel Xeon).", "Our DFT code, r²SCAN single point (9 atoms, 1,029 k-points): 48 s on 4 vCPUs (Intel Xeon).", "Together these used 10 vCPU-minutes."]}}